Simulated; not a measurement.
{"material": "amorphous Ta₇₂Si₂₁Ti₇ oxide", "nominal_atomic_percent": {"O": 70.24, "Si": 6.25, "Ta": 21.43, "Ti": 2.08}, "how_its_cells_were_made": "The learned potential PET-MAD-S 1.6 cooled 6 melts of about 101 atoms (starting temperature 4200 to 4500 K) at 91 to 99 K/ps, with its pressure corrected to DFT's, to 45% of their starting temperature, and then to 300 K in a few ps. VASP, in r²SCAN+rVV10 without spin, then relaxed each glass's atoms and volume at 0 K. Springs kept the hot anions from pairing. So fast a quench leaves more disorder than a real glass has, and the composition may really crystallise or unmix.", "cell": "Number 3 of 6. One cell's values scatter about the glass's.", "atoms_in_the_cell": {"O": 71, "Si": 6, "Ta": 22, "Ti": 2}, "structure": {"method": "A learned potential's quench, last relaxed in r²SCAN+rVV10 by our DFT code.", "cubic_cell_side_angstrom": 11.553, "positions_angstrom": {"O": [[4.63, 1.4, 6.45], [3.6, 7.95, 8.86], [0.25, 10.0, 4.08], [0.67, 5.57, 6.24], [7.71, 1.62, 8.89], [1.95, 2.84, 5.97], [9.09, 6.66, 3.72], [4.96, 4.87, 2.72], [10.21, 7.55, 5.7], [0.35, 5.96, 9.06], [10.23, 1.31, 2.34], [3.81, 7.97, 6.13], [2.9, 0.88, 8.17], [8.21, 7.3, 8.95], [0.87, 3.69, 11.04], [10.46, 8.31, 8.43], [8.38, 10.2, 9.49], [4.21, 4.22, 6.39], [8.21, 7.95, 11.4], [0.82, 10.33, 1.54], [9.53, 4.08, 2.63], [5.55, 6.43, 4.98], [9.38, 9.33, 3.77], [9.8, 2.7, 0.14], [0.57, 3.25, 3.28], [1.2, 10.43, 9.2], [11.23, 0.13, 11.01], [4.06, 1.35, 1.79], [5.23, 9.06, 3.9], [9.89, 5.65, 7.26], [2.8, 5.87, 10.43], [3.55, 10.18, 2.13], [8.16, 0.47, 11.42], [2.11, 0.49, 3.69], [5.73, 0.9, 10.9], [2.46, 11.29, 11.43], [5.84, 7.16, 10.09], [10.65, 3.66, 5.33], [2.96, 4.17, 1.33], [6.08, 7.76, 7.49], [0.49, 5.33, 1.57], [10.93, 1.12, 4.81], [2.77, 4.92, 4.29], [7.12, 5.46, 1.0], [9.64, 10.56, 1.39], [1.0, 11.31, 6.72], [2.37, 3.69, 8.57], [3.12, 10.06, 7.47], [4.65, 6.15, 0.53], [8.37, 2.27, 4.51], [5.52, 10.19, 6.2], [1.43, 7.99, 7.31], [5.03, 2.93, 8.67], [1.28, 1.68, 1.33], [5.2, 3.37, 0.48], [7.4, 2.56, 1.55], [7.6, 8.25, 5.32], [6.58, 5.3, 8.35], [6.74, 8.17, 2.05], [5.72, 11.09, 8.72], [2.24, 8.54, 11.17], [9.6, 5.47, 0.54], [7.61, 3.79, 10.39], [10.81, 7.8, 1.91], [4.96, 8.62, 0.38], [7.31, 3.04, 6.87], [10.89, 8.99, 10.91], [5.99, 3.42, 4.61], [11.34, 5.63, 3.96], [8.17, 4.78, 5.21], [6.14, 11.3, 1.89]], "Si": [[2.98, 8.38, 7.42], [7.43, 3.34, 5.3], [9.04, 8.05, 4.64], [6.68, 6.9, 8.68], [1.96, 11.15, 8.0], [4.53, 4.65, 1.19]], "Ta": [[4.72, 4.86, 4.59], [2.53, 0.22, 1.71], [8.37, 3.95, 0.54], [5.71, 8.32, 5.67], [3.72, 7.49, 10.69], [9.26, 8.62, 9.91], [10.75, 9.57, 2.44], [1.14, 4.27, 4.94], [3.46, 2.76, 7.27], [6.6, 7.18, 0.5], [5.82, 1.58, 1.06], [10.07, 2.56, 3.72], [1.25, 3.57, 1.33], [9.89, 0.8, 0.51], [5.34, 9.62, 2.14], [0.79, 11.55, 4.87], [6.76, 3.45, 8.63], [10.41, 5.94, 2.21], [7.16, 0.17, 9.78], [9.9, 5.48, 5.39], [0.96, 10.09, 11.06], [11.37, 6.93, 7.56]], "Ti": [[1.55, 4.75, 9.74], [4.7, 11.34, 7.25]]}}, "density": {"method": "The volume that VASP's r²SCAN+rVV10 gave after the learned potential's quench.", "known_error": "It was 4% from the measured density (root mean square) in 45 oxide glasses and dense films.", "g_per_cm3": 5.79}, "thermal_conductivity": {"method": "Calculated by the harmonic theory of Allen and Feldman, in r²SCAN+rVV10 without spin, by our plane-wave PAW DFT code. That relaxed the cell's atoms again at its volume, to 0.003 eV/Å, and found its force constants by perturbation theory, at 500 eV and Γ. They were interpolated to 4×4×4 wavevectors, with the long-ranged forces of the Born charges. A mode's diffusivity sums its couplings to the others by the heat flux, and we gave that sum's delta function a Gaussian's standard deviation of 1.2 meV, which is four spacings of the lower half of the modes. The modes have Bose–Einstein statistics, and the structure is frozen at every temperature. Anharmonicity, the long free paths of sound waves, any electrons' heat and a film's interfaces are left out.", "known_error": "It usually reads low, and it failed its check on films. For about 55 bulk oxide glasses at room temperature, it gave a median 0.8 of the measured value, and 0.65 to 1.1 for eight in ten. About a quarter of those were measured as diffusivities, which we multiplied by our own heat capacities. For 19 oxide and nitride films the median was 0.8 too, but that range was 0.5 to 1.6, and it predicted the changes between one laboratory's films no better than assuming none. In–Zn and In–Ga–Zn oxides read 0.45 to 0.75, and no oxide of Hf or Zr could be checked. Other temperatures are nearly unchecked, and the cold values can be much lower still, as Si₃N₄'s was at 100 K.", "at_300_k_w_per_m_k": 0.612, "along_x_y_and_z_at_300_k_w_per_m_k": [0.569, 0.643, 0.624], "by_temperature_w_per_m_k": {"100 K": 0.339, "150 K": 0.443, "200 K": 0.516, "250 K": 0.57, "300 K": 0.612, "400 K": 0.669, "500 K": 0.704, "600 K": 0.727}}, "dielectric_response": {"method": "Perturbation theory in r²SCAN+rVV10 by our DFT code, on a shifted 2×2×2 mesh, with the ions' part from the harmonic modes at Γ. One soft mode can dominate that part in a cell.", "known_error": "These weren't themselves checked against measurements. In 356 oxide cells both constants were a median 2% above those of a method in VASP, whose static constant erred by about 25% against measured oxides. That one was 1.6 to 1.8 times too high for five of nine films with much La or Zr, and only 0.4 to 0.6 of the four highest measured constants, those of Nb₂O₅, SrTa₂O₆, LaLuO₃ and a bismuth borate.", "electronic_dielectric_constant": 3.64, "static_dielectric_constant": 13.9, "mean_born_charges_e": {"O": -2.37, "Si": 4.07, "Ta": 6.11, "Ti": 4.75}}, "run_times": ["r²SCAN+rVV10 relaxation, perturbation theory with a field and Allen–Feldman sums in our DFT code (101 atoms): 515 s on 16 vCPUs (AMD EPYC)."]}